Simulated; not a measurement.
{"formula": "YAgAl", "space_group": "P-62m", "property": "relaxed structure and formation energy", "method": {"name": "r²SCAN", "program": "dft", "known_error": "On alloys and other crystals with few anions or none in our tests, it missed measured formation enthalpies by 0.05 eV per atom and volumes by 1.5% on average. Its competing phases and elements may have used any of our builds. Put on one zero, their energies agreed within 0.13 meV per atom in nine of ten, but about one magnetic run in fifty ended in another state."}, "notes": ["A learned potential took the relaxation's first steps, and DFT finished it. No distortion of lower symmetry was looked for, except any that an order of spins or orbitals brings, so the crystal may be unstable against one.", "The hull is built from a list of measured and predicted phases of these elements, in the same method. Most of those were relaxed by a learned potential and then loosely by DFT, which in a few left the potential's cell as it was.", "In our tests the cohesive energies of 22 transition metals missed by 0.4 eV per atom on average, and a compound carries its elements' errors in proportion.", "The states at the Fermi level are averaged over about 0.1 eV.", "A label such as Ag1 counts that element's sites, in the structure's order.", "The formation energy is relative to hcp Y (ferromagnetic in r²SCAN, unlike the real metal; the moments lower that metal by about 40 meV per Y atom), fcc Ag and fcc Al."], "values": {"formation_energy_eV_per_atom": -0.446, "energy_above_hull_meV_per_atom": 23, "cohesive_energy_eV_per_atom": 3.97, "band_gap_eV": 0.0, "states_at_fermi_level_per_eV_per_atom": 0.57, "unenhanced_sommerfeld_coefficient_mJ_per_K2_per_mol_of_atoms": 1.33, "density_g_per_cm3": 5.82, "volume_Å3_per_atom": 21.27, "magnetic_order": "none", "dimensions_of_bonding": 3, "is_polar": false, "nearest_neighbours_Å": {"Ag–Al": 2.71, "Y–Ag": 3.0}, "neighbours": {"Y": "5 Ag (1 at 3.00 and 4 at 3.03 Å) and 6 Al (2 at 3.30 and 4 at 3.36 Å)", "Ag1": "6 Al at 2.71 Å and 3 Y at 3.00 Å", "Ag2": "3 Al at 2.84 Å and 6 Y at 3.03 Å", "Al": "4 Ag (2 at 2.71 and 2 at 2.84 Å), 2 Al at 2.94 Å and 6 Y (2 at 3.30 and 4 at 3.36 Å)"}, "shortest_distances_of_other_pairs_Å": {"Y–Y": 3.77}, "lowest_mixture_of_other_formulas": [{"formula": "YAg2", "space_group": "I4/mmm", "share_of_atoms": 0.5, "formation_energy_eV_per_atom": -0.315, "structure_is_from": "the Materials Project"}, {"formula": "YAl2", "space_group": "Fd-3m", "share_of_atoms": 0.5, "formation_energy_eV_per_atom": -0.581, "structure_is_from": "the Materials Project"}], "energy_above_that_mixture_meV_per_atom": 2}, "structure": {"cell": {"a": 7.234, "c": 4.223}, "sites": [["Y", "3f", 0.4153, 0, 0], ["Ag", "1a", 0, 0, 0], ["Ag", "2d", "1/3", "2/3", 0.5], ["Al", "3g", 0.7651, 0, 0.5]], "relaxed_in": "r²SCAN", "before_relaxation": {"source": "a calculated one from the Open Quantum Materials Database", "space_group": "P-62m", "cell": {"a": 7.255, "c": 4.211}, "sites": [["Y", "3f", 0.4141, 0, 0], ["Ag", "1a", 0, 0, 0], ["Ag", "2d", "1/3", "2/3", 0.5], ["Al", "3g", 0.7622, 0, 0.5]]}}, "notes_on_the_results": {"notes": ["The crystal lies 23 meV per atom above another structure of this formula, one built by analogy with a form of CeAgGa, in space group Imm2. That structure has a formation energy of −0.469 eV per atom and 21.5 Å³ per atom, and is listed with 6 atoms in its primitive cell. On its own mesh of k-points, that structure's gap is zero in r²SCAN.", "The relaxed crystal is itself among the listed phases, one built by analogy with a form of YCuAl.", "No lower state came from starting with parallel or opposed spins. The first, coarse run had moments, which died in the relaxation."]}, "run_times": {"relaxation_and_ground_state": ["The learned potential PET-MAD, first guess at the structure, which DFT may not use (9 atoms): 10 s on 4 vCPUs (Intel Xeon).", "r²SCAN single point, 11 runs: from 9 s (9 atoms, 225 k-points, light settings) to 81 s (18 atoms, 5×5×5 k-mesh, spin-polarised, light settings) on 4 vCPUs, summing to 4.9 min.", "r²SCAN single point, 3 runs (18 atoms, spin-polarised, light settings): from 41 s to 41 s (both of those: 180 k-points) on 16 vCPUs (Intel Xeon), summing to 2.0 min.", "r²SCAN relaxation, 2 runs (9 atoms, 225 k-points, spin-polarised, 4 steps): 16 to 19 s each on 16 vCPUs (Intel Xeon).", "r²SCAN single point with band energies (9 atoms, 324 k-points, bands at 120 k-points): 15 s on 16 vCPUs (Intel Xeon).", "Together these used 66 vCPU-minutes."]}}